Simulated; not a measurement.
{"formula": "B4C", "space_group": "Cm", "property": "the elastic constants, and the bulk, shear and Young's moduli", "method": {"name": "small strains, starting from the crystal as relaxed in PBEsol", "program": "our DFT code", "run_in": "PBEsol", "as_run": ["Our DFT code strained the relaxed crystal, in PBEsol."], "by_quantity": ["elastic constant C₁₁, elastic constant C₁₂, elastic constant C₁₃, elastic constant C₃₃, elastic constant C₄₄, elastic constant C₆₆: PBEsol; in the model cell's axes, which needn't be the real crystal's"], "in_general": "The cell is strained slightly along each independent direction, its atoms are relaxed, and the elastic constants are read from the stresses, in the ground state's own method and magnetic order. The moduli are Hill's means for a dense polycrystal at 0 K. They say how a perfect crystal gives at first, and nothing of when it yields or breaks. Our DFT code, VASP or ABINIT gives the forces and stresses, and our own scripts fit the constants to them. Outside our DFT code they also relax the atoms, and they correct VASP's stress for its cutoff.", "caveats": ["Real boron carbide has mostly B₁₁C icosahedra and C–B–C chains, and is rhombohedral because the C takes different places in different icosahedra. In this ordered monoclinic model it always takes the same."]}, "notes": ["Our DFT code strained the relaxed crystal, in PBEsol."], "structure": {"cell": {"a": 8.742, "b": 5.58, "c": 5.027, "beta": 118.74}, "sites": [["B", "2a", 0, 0, 0], ["B", "2a", 0.1847, 0, 0.6575], ["B", "2a", 0.3825, 0, 0.631], ["B", "2a", 0.6933, 0, 0.8069], ["B", "4b", 0.0245, 0.1625, 0.3246], ["B", "4b", 0.1323, 0.2568, 0.1179], ["B", "4b", 0.2503, 0.2545, 0.5142], ["B", "4b", 0.3559, 0.1609, 0.3031], ["C", "2a", 0.1963, 0, 0.9948], ["C", "2a", 0.5714, 0, 0.9227], ["C", "2a", 0.8186, 0, 0.7004]], "relaxed_in": "PBEsol", "starting_structure": "a calculated one from the Materials Project"}, "values": {"bulk_modulus_in_GPa": 245, "shear_modulus_in_GPa": 197, "Young's_modulus_in_GPa": 466}, "notes_on_the_results": {"notes": ["Elastic constants in GPa (atoms relaxed under strains of about 1%, x along a and y in the plane of a and b): C₁₁ = 499, C₁₂ = 108, C₁₃ = 99.0, C₂₂ = 545, C₂₃ = 96.7, C₃₃ = 559, C₄₄ = 199, C₅₅ = 190, C₆₆ = 185, C₁₅ = −33.9, C₂₅ = 55.8, C₃₅ = 35.4, C₄₆ = 36.4.", "A polycrystal, by Hill's mean: bulk modulus 245 GPa, shear modulus 197 GPa, Young's modulus 466 GPa, Poisson's ratio 0.18."]}, "run_times": {"this_calculation": ["Our DFT code, PBEsol relaxation in a fixed cell for the elastic constants, 9 runs (15 atoms, 180 k-points): from 2 s (2 steps) to 46 s (5 steps) on 16 vCPUs, summing to 2.3 min."]}}